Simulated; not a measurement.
{"material": "amorphous Ca₀.₇Be₀.₃O₁ on GaN", "family": "amorphous insulators on GaN and silicon carbide", "design": {"channel": "GaN", "host": "Ca", "guest": "Be", "share": 0.3, "nitrogen": 0}, "what": "one cell of amorphous Ca₀.₇Be₀.₃O₁", "formula": "Be18Ca42O60", "method": "Quenched from the melt with the learned potential PET-MAD, which also gave the vibrations, and relaxed with its cell in r²SCAN (our DFT code). The gap with vibrations is from one snapshot, so its difference from the gap at rest is noisy. A gap is at Γ. It passes over one filled level for every 20 anions, and up to as many empty ones that are spread over fewer than ten atoms. The optical permittivity is from r²SCAN in VASP.", "check_against_measurements": {"summary": "Barriers for holes were compared with 18 photoemission values from three groups, mostly of simple oxides on GaN. A change of insulator within one group's values was 0.63 eV off, against 1.03 eV for predicting no change, but among the metal oxides alone it was hardly better than predicting no change. Barriers for electrons failed the same check (1.6 eV off, no better than no change), and oxynitrides, the interface's own dipole and the other properties are unchecked.", "properties": {"barrier for holes": {"bar": "missed, with an error in a change of 0.63 eV, where 0.5 was allowed and predicting no change gives 1.03", "least_change_taken_as_resolved": "0.65 eV"}}, "failed": {"barrier for electrons": "an error in a change of 1.63 eV, against a bar of 0.50 and 1.60 for predicting no change"}}, "known_limit": "Against 12 measured cases on GaN and SiC, ten of this method's conduction edges were within about 0.8 eV, as often high as low. MgO's was about 3 eV too low, and that of an oxide of Al and Ti 1.5 eV too high. So a change in the barrier for electrons between insulators was no better than predicting none.", "caveats": ["By our own rule, a cell is partly crystallised if its cations' strongest Bragg peak is over half a perfect crystal's. Glassy ones have 0.15 to 0.4 of it, and some lie between.", "The hybrid's gaps of these glasses can miss those of real films by about 2 eV either way. Silica's is 9.9 eV against a measured 8.9 (Afanas'ev and Stesmans, 2000), and MgO's barriers on GaN are 2.3 eV for holes and 0.1 for electrons, against a measured 1.2 and 2.8 (Supardan and colleagues, 2019)."], "quench_ps": 14.1, "partly_crystallised": false, "density_g_cm3": 2.747, "optical_permittivity_zz": 3.06, "gap_ev": {"r2scan": 3.451, "hse06": 4.41, "dielectric_dependent_pbe0": 5.802, "dielectric_dependent_pbe0_with_vibrations": 5.582}, "cations": {"Be": {"anions_around": 3.278, "median_bond_angstrom": 1.564}, "Ca": {"anions_around": 5.357, "median_bond_angstrom": 2.346}}, "largest_force_left_ev_angstrom": 0.026, "structure_from_learned_potential": {"lattice_angstrom": [[12.015, 0.0, 0.0], [0.0, 12.015, 0.0], [0.0, 0.0, 12.015]], "sites_fractional": [["O", 0.3215, 0.2101, 0.078], ["Be", 0.0661, 0.0734, 0.2546], ["O", 0.7413, 0.8546, 0.67], ["O", 0.8701, 0.6461, 0.3396], ["Be", 0.3689, 0.133, 0.5288], ["O", 0.1144, 0.6439, 0.8923], ["Be", 0.5965, 0.3561, 0.9921], ["Ca", 0.2861, 0.7469, 0.9101], ["O", 0.0675, 0.9995, 0.6996], ["Be", 0.6339, 0.8331, 0.5803], ["Ca", 0.0756, 0.4871, 0.007], ["O", 0.6447, 0.2371, 0.0178], ["O", 0.3126, 0.2571, 0.5193], ["Ca", 0.0628, 0.0408, 0.5035], ["O", 0.7248, 0.3803, 0.1751], ["O", 0.6743, 0.9066, 0.9711], ["O", 0.9494, 0.8998, 0.1216], ["O", 0.0564, 0.6905, 0.2213], ["Ca", 0.3348, 0.9761, 0.3726], ["Ca", 0.399, 0.4021, 0.6003], ["O", 0.8583, 0.7149, 0.9867], ["O", 0.4172, 0.1089, 0.6515], ["O", 0.3117, 0.9077, 0.8303], ["O", 0.5637, 0.496, 0.6367], ["O", 0.1716, 0.3657, 0.2894], ["Be", 0.3376, 0.611, 0.1235], ["Ca", 0.4842, 0.6702, 0.6584], ["Ca", 0.6269, 0.3677, 0.7516], ["Be", 0.8915, 0.9441, 0.2234], ["Be", 0.0345, 0.9819, 0.0641], ["Ca", 0.9702, 0.6288, 0.5033], ["Ca", 0.2998, 0.2336, 0.3379], ["O", 0.7994, 0.2629, 0.7468], ["Be", 0.7968, 0.9178, 0.568], ["Ca", 0.8596, 0.2826, 0.5609], ["Ca", 0.2085, 0.1787, 0.6595], ["O", 0.9139, 0.4794, 0.9205], ["Ca", 0.622, 0.9484, 0.8], ["O", 0.7674, 0.9384, 0.239], ["Ca", 0.7069, 0.7838, 0.1022], ["O", 0.16, 0.6408, 0.4551], ["O", 0.0571, 0.1105, 0.1335], ["O", 0.0142, 0.2594, 0.9635], ["Ca", 0.9341, 0.6311, 0.8252], ["O", 0.0351, 0.2121, 0.5894], ["Ca", 0.8305, 0.3216, 0.9305], ["O", 0.183, 0.1743, 0.8435], ["Ca", 0.4227, 0.8024, 0.1906], ["O", 0.3877, 0.6212, 0.8094], ["Ca", 0.7309, 0.0677, 0.0423], ["Ca", 0.1556, 0.988, 0.867], ["Ca", 0.1093, 0.8565, 0.2603], ["O", 0.5762, 0.7981, 0.2867], ["Ca", 0.9646, 0.1402, 0.7855], ["O", 0.9078, 0.4561, 0.5023], ["Ca", 0.075, 0.3527, 0.4621], ["Ca", 0.2299, 0.5251, 0.7973], ["O", 0.1492, 0.9077, 0.0518], ["Ca", 0.4953, 0.1894, 0.1371], ["O", 0.9814, 0.0385, 0.9554], ["O", 0.2331, 0.4904, 0.6129], ["O", 0.1974, 0.3801, 0.9122], ["Ca", 0.7923, 0.5372, 0.0492], ["Ca", 0.1829, 0.5582, 0.2754], ["O", 0.3529, 0.6652, 0.5137], ["O", 0.9546, 0.5006, 0.1859], ["O", 0.8521, 0.6552, 0.6461], ["Ca", 0.3173, 0.385, 0.1397], ["Ca", 0.5606, 0.4811, 0.2001], ["O", 0.6317, 0.6176, 0.0935], ["Be", 0.1294, 0.2706, 0.909], ["Ca", 0.3529, 0.9329, 0.6605], ["Be", 0.2655, 0.7177, 0.4295], ["O", 0.937, 0.2699, 0.3556], ["O", 0.9736, 0.0016, 0.3127], ["O", 0.4776, 0.3946, 0.0273], ["O", 0.4256, 0.9974, 0.1996], ["Ca", 0.7157, 0.5538, 0.5475], ["O", 0.2312, 0.5471, 0.0976], ["O", 0.665, 0.1624, 0.2247], ["Be", 0.2455, 0.5892, 0.5395], ["Ca", 0.5953, 0.0762, 0.5573], ["O", 0.4476, 0.3202, 0.264], ["Be", 0.9724, 0.1532, 0.0339], ["Ca", 0.5925, 0.9906, 0.2997], ["O", 0.3921, 0.6959, 0.0472], ["O", 0.787, 0.0595, 0.8296], ["Ca", 0.8579, 0.8947, 0.9105], ["Ca", 0.5151, 0.576, 0.9524], ["O", 0.2574, 0.0392, 0.5299], ["O", 0.8546, 0.1999, 0.0972], ["O", 0.4482, 0.3018, 0.7532], ["O", 0.2763, 0.8024, 0.3379], ["O", 0.5268, 0.8722, 0.6449], ["O", 0.6074, 0.1469, 0.7404], ["O", 0.634, 0.4896, 0.3808], ["O", 0.4603, 0.1052, 0.4301], ["Be", 0.8416, 0.7742, 0.6841], ["Be", 0.4859, 0.1852, 0.7224], ["Be", 0.9826, 0.9089, 0.6768], ["Ca", 0.8187, 0.129, 0.3337], ["O", 0.629, 0.7165, 0.5195], ["Ca", 0.5084, 0.6452, 0.3876], ["O", 0.664, 0.4356, 0.9178], ["O", 0.1842, 0.0569, 0.2989], ["O", 0.3879, 0.5902, 0.2421], ["O", 0.9388, 0.8209, 0.7587], ["O", 0.9229, 0.9143, 0.5587], ["Be", 0.7265, 0.2565, 0.1392], ["Be", 0.9556, 0.6171, 0.2461], ["O", 0.7146, 0.1991, 0.4795], ["Ca", 0.0344, 0.7435, 0.0438], ["Be", 0.7313, 0.1567, 0.7732], ["Ca", 0.2588, 0.05, 0.1169], ["Ca", 0.8225, 0.4518, 0.3247], ["Ca", 0.3503, 0.2768, 0.9102], ["Ca", 0.5964, 0.2919, 0.3686], ["Ca", 0.7403, 0.7857, 0.3714], ["Ca", 0.0065, 0.3081, 0.1931], ["O", 0.699, 0.9349, 0.4863]]}, "structure_after_r2scan": {"lattice_angstrom": [[11.246, 0.02, -0.205], [0.02, 11.988, -0.002], [-0.205, -0.002, 12.583]], "sites_fractional": [["O", 0.331, 0.161, 0.0171], ["Be", 0.0666, 0.0446, 0.2386], ["O", 0.7617, 0.8509, 0.6146], ["O", 0.8887, 0.6905, 0.3753], ["Be", 0.4064, 0.1281, 0.5211], ["O", 0.1354, 0.6126, 0.8474], ["Be", 0.6107, 0.3684, 0.0447], ["Ca", 0.2775, 0.7455, 0.885], ["O", 0.0903, 0.9936, 0.697], ["Be", 0.6332, 0.8108, 0.5878], ["Ca", 0.1021, 0.4838, 0.9741], ["O", 0.6418, 0.2349, 0.0307], ["O", 0.3975, 0.2595, 0.4952], ["Ca", 0.0833, 0.0504, 0.519], ["O", 0.6928, 0.3882, 0.164], ["O", 0.68, 0.9441, 0.9337], ["O", 0.9121, 0.9275, 0.0853], ["O", 0.0556, 0.7124, 0.2366], ["Ca", 0.3526, 0.9426, 0.3657], ["Ca", 0.4348, 0.4201, 0.5639], ["O", 0.8749, 0.7128, 0.9832], ["O", 0.4554, 0.1011, 0.6458], ["O", 0.3462, 0.9132, 0.8093], ["O", 0.5766, 0.5036, 0.6574], ["O", 0.161, 0.3605, 0.3083], ["Be", 0.3063, 0.6068, 0.1309], ["Ca", 0.4913, 0.6704, 0.6789], ["Ca", 0.6258, 0.3891, 0.7805], ["Be", 0.874, 0.9322, 0.2025], ["Be", 0.016, 0.0008, 0.0348], ["Ca", 0.9606, 0.6248, 0.5317], ["Ca", 0.2769, 0.213, 0.3525], ["O", 0.8018, 0.2819, 0.7602], ["Be", 0.8367, 0.9046, 0.5276], ["Ca", 0.8422, 0.2943, 0.5797], ["Ca", 0.2417, 0.2401, 0.6447], ["O", 0.9123, 0.4823, 0.9415], ["Ca", 0.5406, 0.9762, 0.8057], ["O", 0.7451, 0.8962, 0.2142], ["Ca", 0.732, 0.8097, 0.0508], ["O", 0.1457, 0.6151, 0.4685], ["O", 0.0621, 0.0955, 0.1252], ["O", 0.0749, 0.2826, 0.0072], ["Ca", 0.9343, 0.6324, 0.8333], ["O", 0.0317, 0.2188, 0.5803], ["Ca", 0.8313, 0.3232, 0.9398], ["O", 0.1627, 0.2027, 0.8102], ["Ca", 0.4702, 0.7775, 0.1633], ["O", 0.4055, 0.618, 0.8219], ["Ca", 0.7592, 0.0727, 0.0489], ["Ca", 0.199, 0.0231, 0.8581], ["Ca", 0.0513, 0.8286, 0.3737], ["O", 0.5169, 0.8149, 0.3329], ["Ca", 0.9791, 0.1539, 0.7525], ["O", 0.8823, 0.4601, 0.5035], ["Ca", 0.0527, 0.3622, 0.4582], ["Ca", 0.2684, 0.4913, 0.7779], ["O", 0.1275, 0.9248, 0.9972], ["Ca", 0.4942, 0.1602, 0.1329], ["O", 0.9495, 0.0889, 0.9443], ["O", 0.2195, 0.4329, 0.5943], ["O", 0.2537, 0.375, 0.9155], ["Ca", 0.7896, 0.5509, 0.063], ["Ca", 0.1694, 0.5496, 0.2835], ["O", 0.3443, 0.6201, 0.5467], ["O", 0.9267, 0.5245, 0.2278], ["O", 0.8374, 0.6433, 0.6665], ["Ca", 0.2818, 0.3365, 0.1074], ["Ca", 0.507, 0.4526, 0.2269], ["O", 0.6179, 0.6651, 0.0969], ["Be", 0.1674, 0.2731, 0.9129], ["Ca", 0.3374, 0.9356, 0.6306], ["Be", 0.2464, 0.7047, 0.4966], ["O", 0.9147, 0.2886, 0.3466], ["O", 0.9597, 0.9853, 0.2892], ["O", 0.4695, 0.3953, 0.0558], ["O", 0.4359, 0.9798, 0.1854], ["Ca", 0.7078, 0.5502, 0.5488], ["O", 0.2109, 0.5162, 0.1185], ["O", 0.6796, 0.1587, 0.2285], ["Be", 0.2301, 0.5426, 0.5413], ["Ca", 0.6446, 0.0457, 0.5685], ["O", 0.4162, 0.2781, 0.2486], ["Be", 0.9923, 0.1797, 0.042], ["Ca", 0.5987, 0.9899, 0.2988], ["O", 0.3409, 0.6921, 0.0479], ["O", 0.7825, 0.0656, 0.7274], ["Ca", 0.8528, 0.9401, 0.8514], ["Ca", 0.4972, 0.5716, 0.978], ["O", 0.2704, 0.0826, 0.518], ["O", 0.8668, 0.2302, 0.0996], ["O", 0.4218, 0.3151, 0.7268], ["O", 0.2462, 0.826, 0.4755], ["O", 0.5331, 0.863, 0.6501], ["O", 0.5928, 0.1871, 0.7939], ["O", 0.5871, 0.4703, 0.3994], ["O", 0.4885, 0.0675, 0.4328], ["Be", 0.8436, 0.768, 0.6756], ["Be", 0.4886, 0.203, 0.7121], ["Be", 0.0109, 0.8955, 0.6657], ["Ca", 0.8259, 0.1273, 0.3549], ["O", 0.6167, 0.7091, 0.5176], ["Ca", 0.4731, 0.6518, 0.402], ["O", 0.6558, 0.4432, 0.9479], ["O", 0.1895, 0.0339, 0.2933], ["O", 0.3716, 0.6074, 0.2451], ["O", 0.9467, 0.8191, 0.7435], ["O", 0.9737, 0.8863, 0.5407], ["Be", 0.7267, 0.2574, 0.145], ["Be", 0.9477, 0.6422, 0.2744], ["O", 0.7126, 0.2001, 0.4904], ["Ca", 0.0375, 0.7716, 0.0666], ["Be", 0.7256, 0.1728, 0.7638], ["Ca", 0.2566, 0.0218, 0.1123], ["Ca", 0.7911, 0.4363, 0.332], ["Ca", 0.428, 0.2747, 0.9125], ["Ca", 0.5578, 0.2515, 0.3881], ["Ca", 0.7173, 0.785, 0.3626], ["Ca", 0.9967, 0.34, 0.1977], ["O", 0.7589, 0.9578, 0.4404]]}, "run_times": ["r²SCAN and HSE06 on the channel's crystal in our DFT code (4 atoms): 11 s on 16 vCPUs (Intel Xeon).", "melt, quench and vibrations of the glass with PET-MAD, 6 runs (120 atoms): 2,843 to 2,996 s each on 4 vCPUs (AMD EPYC).", "r²SCAN relaxation of the glass in our DFT code, 6 runs (120 atoms): 212 to 1,113 s each on 16 vCPUs (AMD EPYC, Intel Xeon).", "levels of the glass in our DFT code, once with HSE06 and twice with dielectric-dependent PBE0, 6 runs (120 atoms): 263 to 553 s each on 16 vCPUs (AMD EPYC, Intel Xeon).", "melt and quench of the insulator on the channel with PET-MAD, 10 runs (303 atoms): 1,235 to 3,299 s each on 16 vCPUs (AMD EPYC).", "r²SCAN relaxation of the stack in our DFT code, 10 runs (393 atoms): 587 to 1,064 s each on 16 vCPUs (AMD EPYC, Intel Xeon)."]}